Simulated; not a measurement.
{"series": "Guests put into the same voids of amorphous Ta₅₀N₃₂O₁₈, in which only the guest changes", "guest": "Au", "host": "amorphous Ta₅₀N₃₂O₁₈", "what": "One extra Au atom, put in turn into each cell's roomiest void and the roomiest that lies 4.5 Å or more from that, and the lowest way that was found out of the place in which it comes to rest. That can be the site of a host atom, which it has pushed away. These are single hops, often uphill or with neighbours moving too, and not a path across the film.", "method": "Plane-wave PAW DFT in our DFT code, in neutral cells at the host's own lattice, with a Gaussian smearing of 0.1 eV and no vibrational terms. r²SCAN relaxed the atoms to about 0.025 eV/Å, and ran climbing-image elastic bands to 0.06, at the one k-point (¼, ¼, ¼) and without the program's default test that a top has only one unstable direction. Its energies are single points with a search for lower electronic states, on a shifted 2×2×2 mesh, with a smooth cutoff centred on 540 eV, and are extrapolated to no smearing. PBEsol and RPBE have the same structures, scaled to the host's volume in that functional, with no relaxation or search of their own, so a very low barrier can come out negative. They start from r²SCAN's state, or for a foreign guest from V to Ni afresh, with a moment on it.", "search": "The learned potential PET-MAD-S 1.6 let the guest fall, up to six times, to any lower state that it found within 2 Å or behind a barrier under 0.3 eV. It then pulled it in up to 16 directions until it rested in a well 2 Å or more away, and relaxed up to six of those paths. r²SCAN ran up to four of the lowest. From r²SCAN's start, another learned potential then made bands to up to 32 points around the guest, and r²SCAN ran up to three of the lowest. Where r²SCAN met a lower start, both searches proposed again from there, for up to six rounds in all. r²SCAN's lowest band from the last start that moves the guest 1.8 Å or more is given, with any that ends in a well preferred.", "definitions": "The solution energy is the cell's with the guest, less the host's and that of an atom of the guest's element. Where the host relaxed to a lower state once the guest was taken out, that state is the reference (host_settled_by_eV). The barrier is the path's top over its start, and the top over the element is the sum of those two. Any settling of the glass along the path counts in its top and end. An element's reference is its crystal, relaxed in each functional: face-centred cubic Au. A rate is (kT/h) exp(−barrier/kT), with that prefactor assumed, for a guest that is already at the start. It ignores the hop back, and so is no rate of diffusion. Neighbours lie within 0.45 Å of the sum of the two covalent radii. Charges and volumes are Bader's, and are null where the program warned of unstable basins at or beside the guest, and for Be, whose charges proved erratic. Moments are Hirshfeld's, and in a host that is otherwise no magnet a small one on the cell alone may be an artefact. atoms_near lists those within 3.6 Å of the guest, by their x, y and z from it in Å. band is at the one k-point, and gives each image's distance of the guest from its start in Å, and its energy in eV. Of the other bands, an unfinished one was usually stopped as too high, so its top is no saddle, and one to no well ends under 0.05 eV below its top. band's_warnings are the program's own codes. estimated_change_at_a_relaxed_volume_eV comes from the pressures and the bulk modulus, and isn't included in any value.", "lab_check": "This missed its check. It rests on three loose measurements of Cu's activation energy, with a mark of 25% on average. The last probably includes the energy of solution, and our mean top over the element is 58% under it. We found no value that we could use for amorphous Ta–N, Ta–Si–N, Ti–Si–N, W–N or a carbide. In 32 scored cases in metallic glasses the same barrier was on average 53% off, and too low in all. So these single hops' barriers and rates shouldn't be taken for those of long-range diffusion. No solution energy was checked.", "known_errors": "Sites differ, so in nitrides and carbides a case's mean solution energy has a standard error of about 0.24 eV (34% of its typical size), and its mean barrier one of 0.23 eV (18%). In other hosts those are 0.16 eV (26%) and 0.18 eV (16%). A missed path leaves a barrier too high, and a missed site leaves a solution energy too high and usually its barrier too low. A settling of the glass that no run exposed counts as binding, and leaves a solution energy too low. The later rounds of the search lowered the first round's top by over 0.1 eV in 161 of 791 voids. In 5% of hops the motion across the top is chiefly the host's, so the barrier of the guest's own step may differ. In 15 cases, a search twice as hard from another seed moved 90 solution energies by a mean of 0.24 eV (31% of their mean size): 22 down and 14 up by over 0.1 eV, and at worst by 2.0. It moved 88 barriers by a mean of 0.29 eV (22% of their mean size): 22 down and 24 up by over 0.1 eV, and at worst by 2.5. It moved those 15 cases' mean barriers by a mean of 0.16 eV (12% of their mean size). Going from the one k-point to the mesh moved 1309 barriers of voids and vacancies by a mean of 0.05 eV (5% of their mean size), and a 3×3×3 mesh then moved 16 voids' barriers by a mean of 0.02 eV (1% of their mean size). VASP's r²SCAN, on the same structures, differed from 23 barriers by a mean of 0.005 eV (0.5% of their mean size). The test of a top's order left 13 voids' barriers unchanged, 12 of them in metallic glasses. Three more, in trial cells of nitrides, gave no comparison, as the repeat found a lower start. No larger cell was tried.", "the_host": {"cells": "3 periodic cells with no surface, chosen from four or five for a low energy and no strong Bragg peak, though so small a cell can be partly ordered or demixed. Learned potentials quenched them from the melt (NEP89, under 1 GPa, at about 100 and 600 K/ps; PET-MAD-S 1.6 at about 300 K/ps), with springs to keep hot anions from pairing. The learned PET-MAD-S 1.6 annealed each briefly and kept whichever of 410 or more local disturbances, swaps of unlike atoms among them, lowered it, and r²SCAN relaxed it to about zero stress. Such a glass can still settle further, and a deposited film can be more porous, less pure or crystalline.", "atoms_in_a_cell": {"N": 36, "O": 20, "Ta": 56}, "in_r²SCAN_without_spin": {"density_g_cm3": 13.16, "one_cell's_rough_bulk_modulus_GPa": 230, "states_at_the_Fermi_level_per_eV_and_atom": 0.28, "mean_Bader_charges_e": {"N": -1.71, "O": -1.29, "Ta": 1.56}}}, "over_the_voids": {"solution_energy_eV": {"count": 6, "mean": {"r²SCAN": 0.91, "PBEsol": 0.74, "RPBE": 1.19}, "r²SCAN's_range": [-1.07, 1.67], "r²SCAN's_standard_error": 0.43, "methods'_agreement_beyond_0.05_eV": {"on_each_member's_sign": {"agree": 6, "disagree": 0}, "on_each_pair's_order": {"agree": 12, "disagree": 3}}}, "barrier_eV": {"count": 6, "mean": {"r²SCAN": 2.61, "PBEsol": 2.47, "RPBE": 2.47}, "r²SCAN's_range": [1.32, 6.29], "r²SCAN's_standard_error": 0.78, "methods'_agreement_beyond_0.05_eV": {"on_each_member's_sign": {"agree": 6, "disagree": 0}, "on_each_pair's_order": {"agree": 13, "disagree": 1, "too_close_to_tell": 1}}}, "top_over_the_element_eV": {"count": 6, "mean": {"r²SCAN": 3.52, "PBEsol": 3.2, "RPBE": 3.66}, "r²SCAN's_range": [2.01, 5.22], "r²SCAN's_standard_error": 0.44, "methods'_agreement_beyond_0.05_eV": {"on_each_member's_sign": {"agree": 6, "disagree": 0}, "on_each_pair's_order": {"agree": 14, "disagree": 1}}}}, "voids": [{"cell": 1, "solution_energy_eV": {"r²SCAN": -1.07, "PBEsol": -1.12, "RPBE": -0.87}, "barrier_eV": {"r²SCAN": 6.29, "PBEsol": 5.79, "RPBE": 6.02}, "top_over_the_element_eV": {"r²SCAN": 5.22, "PBEsol": 4.68, "RPBE": 5.15}, "end_over_start_eV": {"r²SCAN": 4.26, "PBEsol": 4.01, "RPBE": 4.38}, "log10_of_the_hop's_rate_per_s": {"100 °C": {"r²SCAN": -72.1, "PBEsol": -65.4, "RPBE": -68.4, "spread": 6.7}, "400 °C": {"r²SCAN": -34.0, "PBEsol": -30.2, "RPBE": -31.9, "spread": 3.8}}, "in_r²SCAN": {"start's_distance_from_the_void_Å": 3.2, "at_the_start": {"neighbours": {"Ta": {"count": 8, "shortest_Å": 2.57, "mean_Å": 2.88}}, "charge_e": -1.53, "volume_Å³": 24.8, "moment_μB": 0.0}, "host_atoms_displaced_over_1_Å_at_the_start": {"N": 3, "Ta": 2}, "rise_in_the_cell's_pressure_on_insertion_GPa": 3.75, "estimated_change_at_a_relaxed_volume_eV": {"solution_energy": -0.26, "barrier": 0.03}, "at_the_top": {"neighbours": {"N": {"count": 1, "shortest_Å": 2.36, "mean_Å": 2.36}, "Ta": {"count": 7, "shortest_Å": 2.66, "mean_Å": 3.1}}, "charge_e": -0.36, "volume_Å³": 21.9, "moment_μB": 0.0, "atoms_near": "N 0.95 -1.17 1.82; Ta -0.76 0.67 -2.46; O -0.58 1.02 2.50; O 1.24 0.82 -2.35; Ta -1.26 -0.92 2.33; N -2.30 -0.45 -1.61; O 1.57 2.38 0.43; O -0.16 -1.63 -2.38; O 1.86 -2.11 -0.69; Ta 0.38 -2.91 0.54; Ta -2.82 1.04 -0.47; N -1.75 2.51 0.53; Ta -1.85 -2.38 -1.50; Ta 0.00 3.00 1.61; Ta 2.85 -1.57 1.09"}, "moving_most_across_the_top": "the guest", "at_the_end": {"neighbours": {"Ta": {"count": 6, "shortest_Å": 2.75, "mean_Å": 3.0}}, "charge_e": -0.56, "volume_Å³": 23.7, "moment_μB": 0.0}, "jump_Å": 5.22, "neighbours_left_behind": 7, "other_atoms_that_moved_over_1_Å": ["O 1.4", "O 1.2", "O 1.1"], "band": [[0.0, 0.0], [0.2, 1.53], [0.2, 2.89], [0.3, 3.18], [1.7, 4.3], [3.2, 6.17], [4.0, 6.29], [3.9, 6.19], [4.2, 6.16], [4.8, 5.07], [5.2, 4.26]], "other_bands'_tops_eV": ["6.58 (unfinished)", "10.59 (unfinished)"], "moved_with_spin": false, "rise_in_the_cell's_pressure_from_start_to_top_GPa": -0.23}}, {"cell": 1, "solution_energy_eV": {"r²SCAN": 1.56, "PBEsol": 1.59, "RPBE": 1.88}, "barrier_eV": {"r²SCAN": 2.39, "PBEsol": 1.99, "RPBE": 2.07}, "top_over_the_element_eV": {"r²SCAN": 3.95, "PBEsol": 3.58, "RPBE": 3.96}, "end_over_start_eV": {"r²SCAN": 2.03, "PBEsol": 1.58, "RPBE": 1.72}, "log10_of_the_hop's_rate_per_s": {"100 °C": {"r²SCAN": -19.4, "PBEsol": -14.0, "RPBE": -15.1, "spread": 5.4}, "400 °C": {"r²SCAN": -4.7, "PBEsol": -1.8, "RPBE": -2.4, "spread": 2.9}}, "in_r²SCAN": {"start's_distance_from_the_void_Å": 1.3, "at_the_start": {"neighbours": {"O": {"count": 1, "shortest_Å": 2.29, "mean_Å": 2.29}, "Ta": {"count": 6, "shortest_Å": 2.61, "mean_Å": 3.02}}, "charge_e": -0.46, "volume_Å³": 21.8, "moment_μB": 0.0, "atoms_near": "O 1.92 -0.35 1.21; Ta -2.52 0.19 -0.65; O 0.13 -2.65 0.09; Ta -0.03 2.67 -0.22; O 0.27 2.09 1.74; O 1.69 0.35 -2.30; O -1.83 -1.77 -1.42; Ta -0.17 0.49 -2.91; Ta -2.22 -0.82 2.07; O 2.07 2.39 -0.36; O 0.35 -1.56 -2.81; N -0.52 -1.71 2.74; Ta 1.43 -1.82 2.39; O 0.31 2.44 -2.32; O -1.91 1.39 -2.48; Ta 3.24 -1.11 0.00"}, "host_atoms_displaced_over_1_Å_at_the_start": {"N": 1, "O": 1}, "rise_in_the_cell's_pressure_on_insertion_GPa": 2.1, "estimated_change_at_a_relaxed_volume_eV": {"solution_energy": -0.08, "barrier": -0.06}, "at_the_top": {"neighbours": {"O": {"count": 1, "shortest_Å": 2.44, "mean_Å": 2.44}, "Ta": {"count": 5, "shortest_Å": 2.42, "mean_Å": 2.79}}, "charge_e": -0.84, "volume_Å³": 23.8, "moment_μB": 0.0, "atoms_near": "Ta -1.17 -0.50 -2.06; O 1.45 1.52 1.23; Ta 1.22 2.12 -0.79; Ta -1.18 -1.57 1.73; O -0.55 0.22 2.57; Ta -0.29 2.34 1.99; O -0.74 -2.47 -1.77; O 3.00 -0.95 0.69; Ta -1.94 2.47 -0.84; N -2.81 0.65 -1.51; N 0.59 -2.32 2.32; O 1.34 -3.23 -0.34; Ta -3.56 -0.32 0.24; Ta 1.17 -0.17 -3.40"}, "moving_most_across_the_top": "the guest", "at_the_end": {"neighbours": {"N": {"count": 1, "shortest_Å": 2.47, "mean_Å": 2.47}, "Ta": {"count": 8, "shortest_Å": 2.51, "mean_Å": 2.74}}, "charge_e": -1.43, "volume_Å³": 21.1, "moment_μB": 0.0, "cell's_moment_μB": 0.5}, "jump_Å": 3.25, "neighbours_left_behind": 4, "other_atoms_that_moved_over_1_Å": [], "band": [[0.0, 0.0], [0.1, 0.12], [0.3, 0.92], [1.4, 2.39], [2.4, 2.17], [2.9, 2.25], [3.0, 1.83], [3.1, 1.88], [3.2, 1.99]], "band's_warnings": ["neb_end_point"], "other_bands'_tops_eV": ["2.85", "4.04 (unfinished)", "4.25 (unfinished)"], "moved_with_spin": false, "rise_in_the_cell's_pressure_from_start_to_top_GPa": 0.69}}, {"cell": 2, "solution_energy_eV": {"r²SCAN": 1.09, "PBEsol": 0.96, "RPBE": 1.44}, "barrier_eV": {"r²SCAN": 2.77, "PBEsol": 2.48, "RPBE": 2.44}, "top_over_the_element_eV": {"r²SCAN": 3.86, "PBEsol": 3.45, "RPBE": 3.88}, "end_over_start_eV": {"r²SCAN": 2.37, "PBEsol": 2.02, "RPBE": 2.18}, "log10_of_the_hop's_rate_per_s": {"100 °C": {"r²SCAN": -24.5, "PBEsol": -20.6, "RPBE": -20.1, "spread": 4.4}, "400 °C": {"r²SCAN": -7.6, "PBEsol": -5.4, "RPBE": -5.1, "spread": 2.5}}, "in_r²SCAN": {"start's_distance_from_the_void_Å": 1.2, "at_the_start": {"neighbours": {"Ta": {"count": 4, "shortest_Å": 2.69, "mean_Å": 2.83}}, "charge_e": -0.36, "volume_Å³": 22.0, "moment_μB": 0.0, "atoms_near": "O -0.93 1.22 2.11; O -2.46 -0.63 0.79; Ta 1.42 -0.81 -2.13; Ta 0.84 2.22 -1.32; Ta -2.40 -0.32 -1.27; O 2.26 -0.34 1.51; O -0.55 -2.35 1.61; O -1.68 -2.19 -1.04; O 2.06 2.10 0.20; N -2.58 1.51 -0.25; O 0.53 0.94 -2.90; N 1.47 -2.53 -1.12; N -0.45 3.11 -0.01; Ta 3.15 0.47 -0.08; Ta 1.05 -3.28 0.66"}, "host_atoms_displaced_over_1_Å_at_the_start": {"O": 1}, "rise_in_the_cell's_pressure_on_insertion_GPa": 0.88, "estimated_change_at_a_relaxed_volume_eV": {"solution_energy": -0.02, "barrier": -0.17}, "at_the_top": {"neighbours": {"Ta": {"count": 6, "shortest_Å": 2.47, "mean_Å": 2.88}}, "charge_e": -0.93, "volume_Å³": 26.1, "moment_μB": 0.0}, "moving_most_across_the_top": "the guest", "at_the_end": {"neighbours": {"N": {"count": 1, "shortest_Å": 2.3, "mean_Å": 2.3}, "Ta": {"count": 6, "shortest_Å": 2.47, "mean_Å": 2.74}}, "charge_e": -1.22, "volume_Å³": 25.8, "moment_μB": 0.0}, "jump_Å": 3.5, "neighbours_left_behind": 3, "other_atoms_that_moved_over_1_Å": ["O 2.5", "Ta 1.1"], "band": [[0.0, 0.0], [0.1, 0.57], [0.6, 1.97], [0.7, 1.37], [1.2, 1.76], [2.8, 2.68], [3.5, 2.38]], "other_bands'_tops_eV": ["2.69", "3.04", "3.04", "2.98 (unfinished)", "3.01 (unfinished)", "3.97 (unfinished)"], "moved_with_spin": false, "rise_in_the_cell's_pressure_from_start_to_top_GPa": 2.15}}, {"cell": 2, "solution_energy_eV": {"r²SCAN": 1.67, "PBEsol": 1.06, "RPBE": 2.06}, "barrier_eV": {"r²SCAN": 1.32, "PBEsol": 1.41, "RPBE": 1.54}, "top_over_the_element_eV": {"r²SCAN": 2.99, "PBEsol": 2.47, "RPBE": 3.61}, "end_over_start_eV": {"r²SCAN": 1.14, "PBEsol": 1.47, "RPBE": 1.56}, "log10_of_the_hop's_rate_per_s": {"100 °C": {"r²SCAN": -4.9, "PBEsol": -6.1, "RPBE": -8.0, "spread": 3.1}, "400 °C": {"r²SCAN": 3.3, "PBEsol": 2.6, "RPBE": 1.6, "spread": 1.7}}, "in_r²SCAN": {"start's_distance_from_the_void_Å": 3.4, "at_the_start": {"neighbours": {"O": {"count": 1, "shortest_Å": 2.47, "mean_Å": 2.47}, "Ta": {"count": 8, "shortest_Å": 2.64, "mean_Å": 2.92}}, "charge_e": -1.14, "volume_Å³": 23.4, "moment_μB": 0.0, "atoms_near": "O 1.01 -1.27 -1.86; Ta -0.90 0.80 2.35; Ta 2.27 0.45 1.56; Ta 0.28 1.62 -2.31; Ta -2.54 -0.75 -1.06; O -1.40 2.25 1.24; Ta 2.73 -0.48 -1.23; Ta 0.66 -2.89 -0.68; N -1.33 -2.49 -1.14; Ta -0.06 3.05 0.11; Ta 0.55 -1.85 2.40; N -1.06 0.01 -2.91; N -1.41 -1.27 2.56; O 1.00 2.03 2.31"}, "host_atoms_displaced_over_1_Å_at_the_start": {"N": 2, "O": 1, "Ta": 3}, "rise_in_the_cell's_pressure_on_insertion_GPa": -0.19, "estimated_change_at_a_relaxed_volume_eV": {"solution_energy": 0.0, "barrier": 0.0}, "at_the_top": {"neighbours": {"Ta": {"count": 5, "shortest_Å": 2.6, "mean_Å": 2.77}}, "charge_e": -0.77, "volume_Å³": 24.7, "moment_μB": 0.0, "atoms_near": "Ta -0.88 -2.30 -0.85; Ta 2.05 1.57 0.54; Ta 1.05 -0.26 2.46; O -1.72 1.31 -1.67; N 0.61 -1.42 -2.38; O 0.54 2.80 -0.45; Ta -0.74 0.01 -2.84; Ta 2.24 -0.17 -1.96; O 0.85 1.76 2.41; O -2.00 -2.24 0.94; O -1.00 -0.39 2.99; O -2.21 2.04 1.30; O -2.44 -1.30 -1.77; O -3.51 0.05 0.11"}, "moving_most_across_the_top": "the guest", "at_the_end": {"neighbours": {"Ta": {"count": 4, "shortest_Å": 2.69, "mean_Å": 2.83}}, "charge_e": -0.41, "volume_Å³": 22.5, "moment_μB": 0.0}, "jump_Å": 2.92, "neighbours_left_behind": 6, "other_atoms_that_moved_over_1_Å": ["O 1.2"], "band": [[0.0, 0.0], [0.1, 0.18], [0.3, 0.26], [0.5, 0.15], [0.5, 0.13], [0.7, 0.21], [1.4, 0.6], [1.8, 0.76], [2.4], [2.9, 1.17]], "band's_warnings": ["neb_end_point"], "other_bands'_tops_eV": ["1.47 (unfinished)", "3.62 (unfinished)", "2.68 (unfinished)"], "moved_with_spin": false, "rise_in_the_cell's_pressure_from_start_to_top_GPa": -0.43}}, {"cell": 3, "solution_energy_eV": {"r²SCAN": 0.62, "PBEsol": 0.65, "RPBE": 0.99}, "barrier_eV": {"r²SCAN": 1.39, "PBEsol": 1.4, "RPBE": 1.23}, "top_over_the_element_eV": {"r²SCAN": 2.01, "PBEsol": 2.05, "RPBE": 2.22}, "end_over_start_eV": {"r²SCAN": 1.05, "PBEsol": 1.09, "RPBE": 0.9}, "log10_of_the_hop's_rate_per_s": {"100 °C": {"r²SCAN": -5.8, "PBEsol": -6.0, "RPBE": -3.8, "spread": 2.2}, "400 °C": {"r²SCAN": 2.8, "PBEsol": 2.7, "RPBE": 3.9, "spread": 1.2}}, "host_settled_by_eV": {"r²SCAN": 0.21}, "in_r²SCAN": {"start's_distance_from_the_void_Å": 2.1, "at_the_start": {"neighbours": {"Ta": {"count": 5, "shortest_Å": 2.71, "mean_Å": 3.11}}, "charge_e": -0.4, "volume_Å³": 26.8, "moment_μB": 0.0, "atoms_near": "O 1.52 1.56 1.23; Ta -1.91 -1.26 -1.45; Ta -0.58 2.11 -1.92; N -1.91 2.21 -0.28; O 1.20 2.49 -1.05; N 2.35 -1.76 -0.56; O -0.34 -2.64 -1.37; N -1.41 1.02 2.52; O 0.93 0.91 -2.78; Ta 2.23 -0.56 -2.08; N -1.90 0.51 -2.54; O -1.95 -2.53 0.43; Ta 1.05 -3.19 0.18; Ta 0.09 2.45 2.45"}, "host_atoms_displaced_over_1_Å_at_the_start": {"O": 1, "Ta": 1}, "rise_in_the_cell's_pressure_on_insertion_GPa": 0.28, "estimated_change_at_a_relaxed_volume_eV": {"solution_energy": -0.01, "barrier": -0.01}, "at_the_top": {"neighbours": {"O": {"count": 1, "shortest_Å": 2.47, "mean_Å": 2.47}, "Ta": {"count": 5, "shortest_Å": 2.66, "mean_Å": 3.16}}, "charge_e": -0.3, "volume_Å³": 27.7, "moment_μB": 0.0}, "moving_most_across_the_top": "O, 3.0 Å from the guest", "at_the_end": {"neighbours": {"Ta": {"count": 4, "shortest_Å": 2.71, "mean_Å": 2.87}}, "charge_e": -0.32, "volume_Å³": 26.5, "moment_μB": 0.0}, "jump_Å": 2.33, "neighbours_left_behind": 4, "other_atoms_that_moved_over_1_Å": ["O 1.4"], "band": [[0.0, 0.0], [0.4, 0.14], [0.9, 0.51], [1.2, 0.88], [1.6, 1.25], [1.8, 1.45], [2.0, 1.16], [2.3, 1.1]], "moved_with_spin": false, "rise_in_the_cell's_pressure_from_start_to_top_GPa": 0.14}}, {"cell": 3, "solution_energy_eV": {"r²SCAN": 1.61, "PBEsol": 1.27, "RPBE": 1.65}, "barrier_eV": {"r²SCAN": 1.51, "PBEsol": 1.72, "RPBE": 1.5}, "top_over_the_element_eV": {"r²SCAN": 3.12, "PBEsol": 2.99, "RPBE": 3.14}, "end_over_start_eV": {"r²SCAN": -0.01, "PBEsol": 0.01, "RPBE": -0.06}, "log10_of_the_hop's_rate_per_s": {"100 °C": {"r²SCAN": -7.5, "PBEsol": -10.3, "RPBE": -7.3, "spread": 3.0}, "400 °C": {"r²SCAN": 1.9, "PBEsol": 0.3, "RPBE": 1.9, "spread": 1.6}}, "in_r²SCAN": {"start's_distance_from_the_void_Å": 0.8, "at_the_start": {"neighbours": {"N": {"count": 1, "shortest_Å": 2.22, "mean_Å": 2.22}, "Ta": {"count": 9, "shortest_Å": 2.63, "mean_Å": 3.01}}, "charge_e": -0.94, "volume_Å³": 22.1, "moment_μB": 0.0, "atoms_near": "N -2.02 0.74 0.57; Ta 1.47 -1.15 -1.86; O -0.14 -2.16 -1.58; Ta 1.26 0.93 2.24; Ta -1.57 -2.30 -0.01; Ta -0.98 2.58 0.70; O 1.52 0.90 -2.29; O 0.18 -0.76 2.89; Ta -1.75 -0.26 2.46; Ta 2.44 1.82 -0.58; N 0.74 2.97 -0.65; Ta -0.32 2.16 -2.26; N -0.90 1.61 2.73; N 2.53 -0.78 2.01; N -1.78 0.81 -2.73; Ta -2.98 1.17 -1.12; Ta 1.14 -2.37 2.20; N 0.02 -3.44 0.91"}, "host_atoms_displaced_over_1_Å_at_the_start": {"N": 3, "O": 1}, "rise_in_the_cell's_pressure_on_insertion_GPa": 1.92, "estimated_change_at_a_relaxed_volume_eV": {"solution_energy": -0.07, "barrier": -0.03}, "at_the_top": {"neighbours": {"N": {"count": 1, "shortest_Å": 2.07, "mean_Å": 2.07}, "Ta": {"count": 7, "shortest_Å": 2.62, "mean_Å": 2.88}}, "charge_e": -0.83, "volume_Å³": 20.9, "moment_μB": 0.0, "atoms_near": "N -0.87 -1.39 1.26; Ta -0.95 2.25 0.96; O 0.06 -2.47 -0.90; Ta -0.17 1.74 -2.06; O 1.71 0.36 -2.14; Ta 1.19 0.30 2.47; Ta 1.69 -1.62 -1.50; Ta 2.61 1.25 -0.39; Ta -2.75 0.75 -0.81; N -1.66 0.30 -2.46; N 1.35 2.73 -0.89; N -0.90 0.96 2.90; Ta -1.67 -2.95 0.47; N 2.82 1.62 1.53"}, "moving_most_across_the_top": "N, 2.1 Å from the guest", "at_the_end": {"neighbours": {"Ta": {"count": 7, "shortest_Å": 2.62, "mean_Å": 2.88}}, "charge_e": -1.08, "volume_Å³": 24.3, "moment_μB": 0.0}, "jump_Å": 2.96, "neighbours_left_behind": 7, "other_atoms_that_moved_over_1_Å": ["N 2.7", "Ta 2.2", "O 1.0"], "band": [[0.0, 0.0], [0.3, 0.21], [0.5, 0.25], [0.7], [0.6, 0.31], [0.6, 0.06], [0.7, 0.53], [0.9, 0.31], [1.4, -0.34], [2.5, -0.17], [3.0, -0.09]], "band's_warnings": ["neb_end_point"], "other_bands'_tops_eV": ["1.63 (unfinished)", "1.90 (unfinished)", "2.85 (unfinished)", "1.91 (unfinished)"], "moved_with_spin": false, "rise_in_the_cell's_pressure_from_start_to_top_GPa": 0.37}}], "run_times": ["a search for paths on the learned potential PET-MAD-S 1.6 (113 atoms): 6,587 s on 16 vCPUs (AMD EPYC).", "r²SCAN relaxations and elastic bands in our DFT code, for a guest in a void, 17 runs (113 atoms): 14 to 163 s each on one H100.", "searches for saddles and their ends with a learned potential, and not DFT, 9 runs (113 atoms): 12 to 187 s each on one shared H100.", "a search for paths on the learned potential PET-MAD-S 1.6, 4 runs (113 atoms): 1,349 to 5,446 s each on 4 vCPUs (AMD EPYC).", "searches for lower electronic states, and single points in r²SCAN, PBEsol and RPBE, in our DFT code, 8 runs (112 to 113 atoms): 52 to 190 s each on one H100.", "r²SCAN relaxation of an element's crystal in our DFT code (1 atoms): 17 s on 8 vCPUs (Intel Xeon).", "PBEsol relaxation of an element's crystal in our DFT code (1 atoms): 13 s on 8 vCPUs (Intel Xeon).", "RPBE relaxation of an element's crystal in our DFT code (1 atoms): 12 s on 8 vCPUs (Intel Xeon).", "searches for lower electronic states, and single points in r²SCAN, PBEsol and RPBE, in our DFT code, 2 runs (112 atoms): 53 to 59 s each on one H200."]}